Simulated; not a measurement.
{"material": "rutile TiO₂, as a (100) film at −3% biaxial strain", "wanted": "its permittivity, soft modes and gap, as a capacitor's dielectric", "series": ["rutile TiO₂, as a (hkl) film at −3% biaxial strain: the film's plane changes", "rutile TiO₂, as a (100) film under biaxial strain: the strain changes"], "method": "Plane-wave PAW DFT in VASP 6.6.1 (a patched build, r10), at 0 K and without spin, in a neutral periodic cell, Ti₈O₁₆. It has a cutoff of 600 eV, mostly the GW potentials, a correction for Pulay stress, and 16 k-points, moved a quarter of a step off Γ. The learned potential PET-MAD searched for distortions from 33 shaken starts, and PBEsol relaxed its lowest minimum. Each functional relaxed the atoms and the lattice itself, and went on downhill wherever a vibration at Γ was unstable, alone or with a strain, whose stiffness was taken from the learned potential. So only distortions with this cell's period were tried. The film is a bulk cell with no surfaces, which can stretch and shear out of its plane. Its strain is counted from the stress-free cell's lattice in the same functional, made tetragonal at its own volume, and is positive in tension. Force constants are by central differences: along all 69 directions in PBEsol, and along the soft and polar ones (13 in r²SCAN+rVV10 and 13 in the LDA) in the others, with PBEsol's between the rest. Optical permittivities and Born charges are by perturbation theory, which VASP doesn't have for meta-GGAs. So each permittivity that is labelled r²SCAN+rVV10 has that functional's structure and forces, but PBEsol's optical part and Born charges on that structure. For fields of 1 MV/cm, the atoms are relaxed at fixed strain under the field's forces on their zero-field Born charges, with the symmetry that the field leaves. Gaps are on a finer mesh through Γ. A hybrid's is for the r²SCAN+rVV10 structure, as PBEsol's gap there plus the hybrid's change from it on a coarse mesh. The dielectric-dependent hybrid is PBE0 with its share of exact exchange set to 1 over PBEsol's mean optical permittivity there.", "definitions": "Permittivities are relative and at fixed strain, for one domain with classical ions at 0 K, and have no part from moving walls, hopping defects or carriers. a, b and c are the conventional axes of the ideal rutile structure, as this cell deforms them. Where it shears them, values along a, b and c are along the three perpendicular directions that lie nearest to them. A mean is a third of the trace. A numerical range is for every force constant being 0.1 eV/Å² stiffer or softer, and a permittivity is given as over a value where a direction that carries a dipole is too flat to resolve. The permittivity between two fields is the change in electric displacement over the change in field, each applied to the relaxed cell. An axis's soft mode is the lowest transverse vibration that gives at least a tenth of the ions' permittivity along it, or else the one that gives most. Where several give about a tenth, a slight change in the forces can change which that is. Even with no strain, a film's plane can split equal vibrations, and so their share. A negative frequency is an imaginary one. A polar distortion is one that allows a polarisation which the ions on their ideal sites wouldn't, and may be only a dopant's off-centring. Shifts are from the nearest ideal sites, less the anions' mean shift. Their polarisation has no part from the electrons, and includes that of the atoms that move around a dopant or vacancy, which isn't ferroelectricity. Space groups hold within 0.012 Å, and coordinations are Hoppe's effective ones. A cell's framework is the bonds of the cations on Ti's sites, up to 1.3 times each one's mean length. The cell counts as its phase while it keeps most of the ideal framework's bonds, gains few others, and keeps roughly its shape, so it may be tilted, distorted, or rebuilt around a dopant.", "known_errors": ["Against measurements, where the first method is judged by marks that were set beforehand. In these checks alone, a cell with any polar distortion counts as having a 1/ε of 0, since none of the measured crystals is ferroelectric.", "1/ε of rutile, anatase, SnO₂ and GeO₂ at room temperature, in r²SCAN+rVV10, PBEsol and the LDA: 7 values are off by a mean 27%, 31% and 21%, or with signs −23%, −31% and −19% (mark 20%). That misses.", "1/ε of rutile, titanates and BaZrO₃ under 50 K, in r²SCAN+rVV10, PBEsol and the LDA: 6 values are off by a mean 32%, 49% and 31%, or with signs −27%, −49% and −2.7% (mark 20%). That misses.", "1/ε between undoped oxides or their axes, in r²SCAN+rVV10, PBEsol and the LDA: 20 changes are off by 23%, 24% and 26% of their mean size (mark 50%); the sign is right in 20, 20 and 20 of 20 (mark 80%). That passes. Scored again afterwards, with each polar cell's own permittivity: 20 changes are off by 24%, 26% and 26% of their mean size; the sign is right in 20, 19 and 20 of 20.", "Anatase's soft mode under strain, with no measurement on strained rutile, in r²SCAN+rVV10, PBEsol and the LDA: 3 changes are off by 113%, 121% and 62% of their mean size (mark 50%); the sign is right in 3, 3 and 3 of 3 (mark 100%). That misses.", "SrTiO₃'s permittivity between ±1 MV/cm at room temperature, from a fit that is probably extrapolated, and which of two directions in rutile a field lowers more, in r²SCAN+rVV10, PBEsol and the LDA: 1 value is off by 39%, 54% and 17%, or with signs 39%, 54% and 17% (mark 30%); the sign is right in 1, 1 and 1 of 1 (mark 100%). That misses.", "Undoped oxides' soft modes at room temperature, in r²SCAN+rVV10, PBEsol and the LDA: 11 values are off by a mean 17%, 27% and 15%, or with signs −14%, −27% and −9% (mark 15%). That misses.", "Lattice constants from rutile to RuO₂, IrO₂ and SnO₂, in r²SCAN+rVV10, PBEsol and the LDA: 6 changes are off by 10%, 17% and 16% of their mean size (mark 20%); the sign is right in 6, 6 and 6 of 6 (mark 100%). That passes.", "Undoped oxides' lattice constants at room temperature, in r²SCAN+rVV10, PBEsol and the LDA: 12 values are off by a mean 0.2%, 0.3% and 1.2%, or with signs −0.2%, −0.3% and −1.2% (mark 0.5%). That passes.", "Undoped oxides' optical permittivity, which for the first method is PBEsol's on its structure, in r²SCAN+rVV10, PBEsol and the LDA: 7 values are off by a mean 15%, 16% and 15%, or with signs 15%, 16% and 15% (mark 10%). That misses.", "Undoped oxides' gaps, mostly optical ones, in HSE06, the dielectric-dependent hybrid, r²SCAN+rVV10, PBEsol and the LDA: 18 values are off by a mean 8%, 6%, 29%, 42% and 40%, or with signs −2.6%, 3.0%, −29%, −42% and −40% (mark 10%); 11 changes are off by 38%, 20%, 38%, 48% and 43% of their mean size (mark 50%); the sign is right in 10, 11, 10, 9 and 10 of 11 (mark 80%). That passes.", "Undoped rutile TiO₂ is much too soft here. Its permittivity in r²SCAN+rVV10 is about 270 along a and 440 along c, against a measured 90 and 167 at room temperature, and 115 and 251 at 4 K (Samara and Peercy). So it probably turns polar too readily with strain or dopants. In PBEsol even the stress-free crystal distorts, by its vibration at (½, ½, ¼), which the real one doesn't.", "A ferroelectric cell's permittivity is that of one frozen domain. So a dopant or strain that makes it more polar can lower it here, and yet raise it at room temperature, by bringing the Curie point nearer. No such permittivity has a check against measurements.", "A finer k-mesh moved a soft mode's force constant by up to 0.1 eV/Å² in rutile, anatase and SrTiO₃, which is about 3% of a permittivity of 100, and 30% of one of 1,000. Equivalent axes can differ by as much. Four cases were repeated whole on finer meshes, which moved their gaps by under 1%.", "In the first 63 repeats in Quantum ESPRESSO, with other potentials, PBEsol's 1/ε differed by a median 3%. Soft crystals differed more: KTaO₃'s permittivity was about 330 here and 2,500 there, and BaO's 109 and 75.", "The learned potential slightly favours polar forms. Of the first 135 cells that were searched again from another seed, two ended lower, by 1 and 4 meV per formula unit. "], "static_permittivity_normal_to_the_film": {"r²SCAN+rVV10": 194, "PBEsol": 273, "LDA": 165}, "static_permittivity_along_a_b_c": {"r²SCAN+rVV10": [194, 103, 162], "PBEsol": [273, 123, 229], "LDA": [165, 90.2, 151]}, "mean_static_permittivity": {"r²SCAN+rVV10": 153, "PBEsol": 208, "LDA": 135}, "optical_permittivity_along_a_b_c": {"PBEsol on the r²SCAN+rVV10 structure": [7.43, 6.99, 8.77], "PBEsol": [7.39, 6.96, 8.78], "LDA": [7.5, 7.06, 8.81]}, "normal to the film": {"static_permittivity's_numerical_range": {"r²SCAN+rVV10": [184, 205], "PBEsol": [254, 296], "LDA": [158, 173]}, "permittivity_between_fields_of_±1_MV_per_cm": {"r²SCAN+rVV10": 176, "PBEsol": 217, "LDA": 153}, "polarisation_gained_in_each_field_uC_per_cm2": {"r²SCAN+rVV10": [15.46, 15.46], "PBEsol": [19.09, 19.09], "LDA": [13.43, 13.43]}, "energy_stored_in_each_field_J_per_cm3": {"r²SCAN+rVV10": [7.33, 7.33], "PBEsol": [8.39, 8.39], "LDA": [6.37, 6.37]}}, "soft_mode_along_a_b_c_per_cm": {"r²SCAN+rVV10": [130, 163, 180], "PBEsol": [107, 147, 150], "LDA": [139, 173, 188]}, "its_share_of_the_ions'_permittivity": {"r²SCAN+rVV10": [0.98, 0.96, 1.0], "PBEsol": [0.98, 0.96, 1.0], "LDA": [0.96, 0.94, 1.0]}, "the_cell's_lowest_and_highest_optical_vibration_per_cm": {"PBEsol": [35, 808]}, "gap_eV": {"r²SCAN+rVV10": 2.47, "PBEsol": 2.1, "LDA": 2.09, "HSE06": 3.63, "dielectric-dependent hybrid": 3.26}, "dielectric-dependent_hybrid's_share_of_exact_exchange": 0.129, "space_group": {"r²SCAN+rVV10": "Pnnm", "PBEsol": "Pnnm", "LDA": "Pnnm"}, "a_b_c_A": {"r²SCAN+rVV10": [4.75, 4.446, 2.862], "PBEsol": [4.758, 4.455, 2.851], "LDA": [4.719, 4.415, 2.832]}, "angles_deg": {"r²SCAN+rVV10": [90.0, 90.0, 90.0], "PBEsol": [90.0, 90.0, 90.0], "LDA": [90.0, 90.0, 90.0]}, "volume_per_formula_unit_A3": {"r²SCAN+rVV10": 30.22, "PBEsol": 30.22, "LDA": 29.5}, "mean_polar_shift_of_Ti_along_a_b_c_A": {"r²SCAN+rVV10": [0.0, 0.0, 0.0], "PBEsol": [0.0, 0.0, 0.0], "LDA": [0.0, 0.0, 0.0]}, "as_a_film": {"normal_along_a_b_c": [1.0, 0.0, 0.0], "mean_stress_in_the_plane_GPa": {"r²SCAN+rVV10": -10.0, "PBEsol": -9.6, "LDA": -9.7}, "energy_over_the_stress-free_cell_meV_per_formula_unit": {"r²SCAN+rVV10": 57.2, "PBEsol": 54.9, "LDA": 54.1}}, "what_explains_them_in_r²SCAN+rVV10": {"by_element": {"Ti": {"mean_bond_A": 1.938, "shortest_bond_A": 1.921, "coordination": 6.0, "largest_shift_A": 0.0, "mean_PBEsol_born_charge_along_a_b_c_e": [6.39, 5.8, 7.63]}, "O": {"largest_shift_A": 0.11, "mean_PBEsol_born_charge_along_a_b_c_e": [-3.2, -2.9, -3.82]}}, "framework's_bonds": {"ideal": 48, "lost": 0, "new": 0}, "valence_edge": {"over_the_mean_potential_at_the_oxygen_cores_eV": 122.55, "elements'_shares": {"O": 0.92, "Ti": 0.08}}, "conduction_edge": {"over_the_mean_potential_at_the_oxygen_cores_eV": 125.02, "elements'_shares": {"Ti": 0.95, "O": 0.05}}}, "changes": {"from": "rutile TiO₂, as a (100) film at 0% biaxial strain", "1000 over the static permittivity normal to the film": {"r²SCAN+rVV10": 1.5, "PBEsol": 0.3, "LDA": 1.0, "methods_agree_on_the_sign": "too close to tell"}, "1000 over the mean static permittivity": {"r²SCAN+rVV10": 3.4, "PBEsol": 2.8, "LDA": 3.3, "methods_agree_on_the_sign": "yes"}, "the permittivity between fields of ±1 MV/cm normal to the film": {"r²SCAN+rVV10": -35.0, "PBEsol": -47.0, "LDA": -23.0, "methods_agree_on_the_sign": "yes"}, "the gap, in eV": {"r²SCAN+rVV10": 0.26, "PBEsol": 0.23, "LDA": 0.25, "HSE06": 0.23, "dielectric-dependent hybrid": 0.26, "methods_agree_on_the_sign": "yes"}}, "r²SCAN+rVV10_structure": {"cell_A": [[4.75, 4.446, 0.0], [4.75, -4.446, 0.0], [-4.75, 0.0, -5.724]], "fractional_positions": {"Ti": "0.3750 0.8750 0.7500; 0.1250 0.6250 0.2500; 0.8750 0.3750 0.7500; 0.2500 0.2500 0.5000; 0.6250 0.1250 0.2500; 0.0000 0.0000 0.0000; 0.7500 0.7500 0.5000; 0.5000 0.5000 0.0000", "O": "0.3925 0.1776 0.7500; 0.3575 0.5724 0.7500; 0.0526 0.7675 0.5000; 0.4474 0.7325 0.5000; 0.1075 0.3224 0.2500; 0.1425 0.9276 0.2500; 0.1974 0.4825 0.0000; 0.8575 0.0724 0.7500; 0.8925 0.6776 0.7500; 0.5526 0.2675 0.5000; 0.9474 0.2325 0.5000; 0.6425 0.4276 0.2500; 0.3026 0.0175 0.0000; 0.6974 0.9825 0.0000; 0.6075 0.8224 0.2500; 0.8026 0.5175 0.0000"}}, "run_times": ["a search with the learned potential PET-MAD, 2 runs (24 atoms): 57 to 63 s each on 16 vCPUs (AMD EPYC, Intel Xeon).", "PBEsol relaxation in VASP, 6 runs (24 atoms): 193 to 577 s each on 16 vCPUs (AMD EPYC, Intel Xeon).", "PBEsol forces on displaced atoms in VASP, 9 runs (24 atoms): 512 to 931 s each on 16 vCPUs (AMD EPYC, Intel Xeon).", "r²SCAN+rVV10 relaxation in VASP, 2 runs (24 atoms): 1,198 to 1,492 s each on 16 vCPUs (AMD EPYC, Intel Xeon).", "PBEsol permittivity and Born charges by perturbation theory in VASP, 3 runs (24 atoms): 784 to 1,226 s each on 16 vCPUs (AMD EPYC, Intel Xeon).", "r²SCAN+rVV10 forces on displaced atoms in VASP, 5 runs (24 atoms): 730 to 945 s each on 16 vCPUs (AMD EPYC, Intel Xeon).", "r²SCAN+rVV10 relaxation under constant forces in VASP (24 atoms): 1,931 s on 16 vCPUs (Intel Xeon).", "r²SCAN+rVV10 levels on a fine mesh in VASP (24 atoms): 505 s on 16 vCPUs (AMD EPYC).", "PBEsol relaxation under constant forces in VASP (24 atoms): 249 s on 16 vCPUs (Intel Xeon).", "PBEsol levels on a fine mesh in VASP, 3 runs (24 atoms): 219 to 295 s each on 16 vCPUs (AMD EPYC).", "LDA relaxation in VASP, 2 runs (24 atoms): 173 to 877 s each on 16 vCPUs (AMD EPYC).", "LDA forces on displaced atoms in VASP, 2 runs (24 atoms): 286 to 977 s each on 16 vCPUs (AMD EPYC, Intel Xeon).", "LDA permittivity and Born charges by perturbation theory in VASP (24 atoms): 752 s on 16 vCPUs (AMD EPYC).", "LDA relaxation under constant forces in VASP (24 atoms): 199 s on 16 vCPUs (AMD EPYC).", "LDA levels on a fine mesh in VASP (24 atoms): 146 s on 16 vCPUs (Intel Xeon).", "HSE06 single point in VASP, 2 runs (24 atoms): 508 to 667 s each on 32 vCPUs (AMD EPYC).", "dielectric-dependent hybrid single point in VASP (24 atoms): 554 s on 32 vCPUs (AMD EPYC)."]}